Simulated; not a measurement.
{"material": "amorphous Ti₆₃W₂₃B₁₄", "nominal_atomic_percent": {"B": 14.0, "Ti": 63.0, "W": 23.0}, "how_its_cells_were_made": "The learned potential PET-MAD-S 1.6 cooled 6 melts of about 100 atoms (starting temperature 4000 to 4400 K) at 110 to 120 K/ps, with its pressure corrected to DFT's, to 45% of their starting temperature, and then to 300 K in a few ps. VASP, in r²SCAN at one k-point, without spin, then relaxed each glass's atoms and volume at 0 K. So fast a quench leaves more disorder than a real glass has, and the composition may really crystallise or unmix.", "cell": "Number 3 of 6. One cell's values scatter about the glass's.", "atoms_in_the_cell": {"B": 14, "Ti": 63, "W": 23}, "structure": {"method": "A learned potential's quench, relaxed in r²SCAN by VASP.", "cubic_cell_side_angstrom": 11.524, "positions_angstrom": {"B": [[8.36, 9.83, 0.72], [1.24, 1.96, 4.29], [7.39, 3.97, 3.77], [5.15, 8.56, 0.14], [10.42, 7.76, 5.36], [5.42, 2.56, 0.57], [0.76, 9.98, 3.69], [11.44, 1.96, 5.41], [1.77, 0.47, 9.69], [7.03, 7.05, 2.19], [6.26, 4.08, 0.07], [8.27, 9.25, 8.43], [10.23, 7.59, 1.82], [0.25, 6.61, 5.33]], "Ti": [[2.94, 2.99, 0.79], [1.86, 0.35, 2.54], [10.31, 2.8, 9.5], [6.26, 0.16, 0.37], [10.65, 5.39, 1.94], [6.39, 4.66, 9.17], [6.5, 9.22, 4.85], [7.84, 2.12, 7.82], [3.47, 1.14, 5.04], [8.35, 1.52, 5.0], [10.33, 9.37, 7.49], [5.92, 0.51, 6.15], [7.6, 2.26, 10.69], [0.73, 1.33, 0.12], [9.4, 5.63, 4.85], [10.76, 0.79, 3.3], [8.35, 10.88, 3.02], [0.42, 4.4, 4.56], [3.8, 4.9, 8.16], [5.06, 4.44, 2.16], [2.13, 3.2, 6.33], [2.25, 2.92, 9.62], [1.37, 10.42, 8.02], [9.62, 3.32, 3.53], [6.17, 6.49, 0.18], [3.42, 0.88, 8.05], [1.95, 6.09, 6.76], [7.88, 4.99, 1.93], [0.73, 1.6, 7.82], [10.95, 11.51, 9.68], [5.6, 2.7, 4.34], [6.91, 9.34, 10.51], [5.05, 7.2, 9.42], [8.37, 11.34, 9.22], [6.54, 6.29, 4.28], [3.15, 7.69, 11.37], [8.0, 7.16, 9.16], [1.25, 8.68, 5.79], [8.64, 7.51, 0.48], [4.47, 7.53, 2.44], [7.27, 2.22, 2.03], [9.94, 2.97, 0.74], [6.09, 9.14, 7.77], [3.8, 10.18, 6.55], [4.26, 4.9, 5.34], [0.48, 8.19, 9.2], [9.19, 0.34, 0.44], [10.2, 9.97, 4.78], [1.88, 6.01, 9.82], [3.33, 9.99, 3.97], [10.47, 6.02, 10.1], [1.42, 10.1, 11.13], [4.19, 7.68, 5.68], [8.46, 4.76, 10.87], [5.85, 11.43, 3.39], [8.32, 7.74, 6.35], [5.16, 2.89, 7.18], [4.08, 9.99, 9.8], [2.88, 3.4, 3.52], [10.2, 3.39, 6.56], [10.69, 9.85, 1.72], [2.12, 5.66, 1.69], [3.96, 10.19, 1.18]], "W": [[5.01, 2.59, 9.9], [8.8, 7.87, 3.42], [6.57, 9.1, 1.87], [1.09, 11.46, 5.42], [3.55, 0.77, 11.04], [2.98, 8.22, 8.22], [8.81, 4.96, 8.05], [7.32, 4.06, 6.05], [10.21, 0.62, 6.9], [0.6, 4.28, 11.41], [0.49, 4.45, 8.25], [0.08, 7.64, 3.44], [10.76, 6.52, 7.28], [0.61, 2.97, 2.21], [8.08, 10.69, 6.55], [9.77, 9.27, 10.4], [0.35, 7.52, 0.38], [2.38, 6.37, 4.16], [5.85, 0.29, 8.84], [6.08, 6.18, 6.97], [4.43, 1.45, 2.26], [1.93, 8.77, 2.09], [4.1, 4.94, 11.03]]}}, "density": {"method": "The volume that VASP's r²SCAN gave after the learned potential's quench.", "known_error": "Against 31 measured amorphous metals it was 3% high on average, and its root-mean-square error in a change was 9%.", "g_per_cm3": 8.02}, "resistivity": {"method": "Calculated by the Kubo–Greenwood formula, in r²SCAN without spin, by our plane-wave PAW DFT code, at 500 eV on a shifted 3×3×3 mesh. The formula's delta function is broadened to a half-width of 0.1 eV at 1/e of its height. The conductivity is averaged over the axes. The structure is VASP's relaxed one, with no thermal motion, so the temperature enters only by the Fermi function. Spin–orbit coupling, localisation beyond the cell, and a real sample's impurities, voids and surfaces are left out.", "known_error": "It narrowly missed our bar on 93 measured amorphous metals with under 40% of Mn, Fe and Co. It was about 10% low on average, and the root-mean-square error of the logarithm was 26% (32% among films), against 53% for one constant. By a split made afterwards, the 71 that are based on transition metals give 21% against 28%, with 83% of clearly different pairs in the right order, where our bar is 85%. All ten that measure over 300 µΩ cm came out at 0.4 to 0.7 of that. Only one of the 93 held nitrogen, and none was a boride or phosphide of an early transition metal.", "cautions": ["Some of these results are doubtful; see the notes after them."], "at_300_k_microohm_cm": 174.0, "at_other_broadenings_microohm_cm": {"0.05 eV": 178.0, "0.2 eV": 170.0, "0.4 eV": 162.0}, "notes_on_the_results": {"cautions": ["In this cell, Bragg reflections are stronger than in most of our glasses, and such partial order can lower the resistivity.", "In this cell, the program found no broadening at which the conductivity is level at 300 K.", "Among the checked alloys that were calculated at 100 to 200 µΩ cm, one constant did as well as this method (22%), so a small difference from another such alloy may not be real."]}}, "density_of_states": {"method": "Our sums over the same levels, in r²SCAN without spin, by our plane-wave PAW DFT code, each broadened by exp(−x²/s²) with s = 0.15 eV, and counting both spins.", "known_error": "It wasn't checked against measurements. A measured Sommerfeld coefficient is larger than the bare one, by the electrons' coupling to vibrations and spins.", "at_the_fermi_level_per_ev_and_atom": 0.94}, "run_times": ["r²SCAN ground state and Kubo–Greenwood sums in our DFT code (100 atoms): 228 s on 16 vCPUs (AMD EPYC)."]}